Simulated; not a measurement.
{"what": "The least recoil energy that knocks Al off a surface, as in sputtering and in the ion step of plasma atomic layer etching", "surface": "bare Al(110), then modified (added Br: 6 in the cell, or 6.7 per nm²)", "kick": "It's given to the Al atom, along the outward normal.", "series": "Other records change the material, its ending, the modifier, its coverage, the kicked atoms or the angle.", "method": "Born–Oppenheimer molecular dynamics in plane-wave PAW DFT, with r²SCAN in VASP, a cutoff of 400 eV and no dipole correction. It has a shifted 2×2 mesh, Gaussian smearing of 0.2 eV, whose free energy it follows, and the PAW files Al and Br.", "search": "The kicked atoms are given one common velocity, and the rest start still, at 0 K. Velocity Verlet moves them on VASP's forces, with no thermostat and a time step that keeps each move under about 0.1 Å. As bonds stretch, the electrons are solved again from spin-polarised starts, and a lower state is taken. A trial near the threshold then goes back to about where that state became the lower. The energy that it still gains is added to the outward motion of the kicked atoms and their ligands. A trial ends once the leading atom has turned back, or has come clear, with whatever it carries, by 2.5 Å more than the covalent radii's sum and at least 4 Å, or by 0.8 Å less once it's over the whole slab and pulled by under 0.2 eV/Å. One that does neither in 1.6 ps or 700 steps, or that nears the slab's next image, counts as not leaving. One that is clear counts as leaving if it has energy to spare. That is its kinetic energy along the normal, less the binding that remains and the numerical drift of the total energy, of which a hot molecule, or one with atoms that weren't kicked, is charged only its rise's share. The binding comes from the slab and the fragment calculated apart, each neutral and as it stands. Kicks are tried until one that takes it off and one that doesn't lie within 6%. That assumes that a stronger kick never does less, which can fail where the atom runs into others or can take them with it. Where that seemed likely, a weaker kick was tried too.", "limits": "This is one site and one direction, and counts only the first flight. What leaves is taken to be neutral, and the electrons stay in their lowest state that was found. Their total spin is free to change, which a real flight may be too quick for, and would then cost more. There are no vibrations, which would spread the threshold, and no spin–orbit coupling, which would lower it for a heavy open-shell atom. It isn't the ion energy at which sputtering begins, since an ion passes on only part of its energy, and that has to be turned outwards.", "check_against_measurements": "Three thresholds in r²SCAN were checked against electron-beam damage. A threshold's largest part is the energy to free an atom, which was checked by 24 elements' cohesive energies, without zero-point or spin–orbit terms. In r²SCAN those are a mean of 0.36 eV (6%) off, and the differences between elements 0.51 eV (25%), of which 94% have the right sign. The three thresholds meet the marks that were set beforehand, but those differences miss theirs, of 20%, so a comparison between elemental solids is rough. Al's own cohesive energy is 3.61 eV, 6.5% over the measured one (Kittel, 2005). Its bonds to other elements weren't checked.", "slab": "Al₆₄Br₆, over 90 Å². The slab was cut from the bulk crystal, with 8 atomic layers. The lowest 3 are held at the bulk's places. The modified layer is the lowest, in r²SCAN+rVV10 in our DFT code, of those that learned potentials proposed after 6,668 trial structures. A plasma leaves a layer that is less ordered, and often thicker. Its lattice is r²SCAN+rVV10's, from our DFT code. Its free atoms were relaxed in r²SCAN in VASP, to a largest force of 0.04 eV/Å.", "threshold_in_r²SCAN": {"eV": 9.29, "between_eV": [9.044, 9.541], "found": "as the middle of those two kicks, to within 2.7%", "the_Al_leaves_just_above_it_as": "AlBr₂"}, "the_kicked_atoms": {"about": "In r²SCAN, before the kick. Bonds are judged by distance, up to 1.25 times the covalent radii's sum, but none is counted between a compound's cations, and only one for an H on a non-metal. Bader's charges scatter by about 0.1 e between like atoms.", "kicked_mass_Da": 27.0, "depth_of_the_Al_under_the_highest_atom_Å": 2.24, "bonds_to_the_rest_Å": {"Al–Al": [2.82, 2.82, 2.82, 2.82, 2.87, 2.87, 2.94], "Al–Br": [2.65, 2.65]}, "in_the_way": "Going straight, a kicked Al would pass 1.79 Å from Br 67. They're 2.65 Å apart at rest, and their covalent radii sum to 2.41. That atom is carried off too.", "Bader_charges_e": {"the_kicked_Al": 0.6, "mean_of_the_atoms_that_hold_it": {"Al": 0.14, "Br": -0.79}}}, "frozen_removal_energy": {"about": "The energy to take the kicked atoms far away with every atom frozen, theirs and the slab's, as single points on the r²SCAN structure. The slab and the free atoms are each neutral, and each the lowest that a few starting spins led to. The other methods start from r²SCAN's electronic states, and only rVV10 has long-range dispersion. Nothing relaxes, so it's more than a desorption energy.", "eV": {"r²SCAN": 4.15, "r²SCAN+rVV10": 4.34, "PBEsol": 4.49, "RPBE": 3.55}, "the_methods": "agree that it costs energy", "spread_eV": 0.94, "spread_%_of_r²SCAN's": 22.7, "moments_in_r²SCAN_μB": {"free Al": 1, "the slab that is left": 0.06}}, "trials_in_r²SCAN": [{"kick_eV": 6.106, "outcome": "the Al turned back", "after_fs": 52, "steps_calculated": 22, "highest_rise_Å": 1.42, "drift_of_the_total_energy_%_of_the_kick": -0.1}, {"kick_eV": 7.633, "outcome": "the Al turned back", "after_fs": 495, "steps_calculated": 138, "highest_rise_Å": 1.63, "drift_of_the_total_energy_%_of_the_kick": -1.4}, {"kick_eV": 9.044, "outcome": "the Al turned back", "after_fs": 452, "steps_calculated": 146, "highest_rise_Å": 4.06, "gained_by_changes_of_spin_state_eV": 0.05, "drift_of_the_total_energy_%_of_the_kick": -1.0}, {"kick_eV": 9.541, "outcome": "AlBr₂ leaves", "after_fs": 262, "steps_calculated": 84, "highest_rise_Å": 4.18, "kinetic_energy_along_the_normal_eV": 0.89, "binding_that_remains_eV": 0.24, "spare_eV": 0.7, "gained_by_changes_of_spin_state_eV": 0.05, "drift_of_the_total_energy_%_of_the_kick": -1.1}], "the_slowest_flight_that_left": {"about": "In r²SCAN, after the kick of 9.541 eV. The rise, the kinetic energy and the pull are along the normal, for the centre of mass of the kicked atoms with any ligands that hung on them, less any that have broken away. Their moment is that within the PAW spheres, which hold only part of it.", "columns": ["fs", "rise_Å", "kinetic_energy_eV", "the_cell's_potential_energy_eV", "pull_back_eV_per_Å", "moment_μB"], "rows": [[6.6, 0.54, 8.82, 0.71, 3.08, 0.0], [13.85, 1.07, 5.91, 3.42, 7.8, 0.0], [21.97, 1.5, 2.39, 5.55, 7.34, 0.0], [44.0, 2.01, 0.2, 3.15, 1.67, 0.14], [149.56, 2.51, 0.03, 6.64, -0.21, 0.0], [211.89, 3.05, 0.3, 7.19, -0.73, 0.0], [239.16, 3.55, 0.75, 6.19, -1.01, 0.0], [256.16, 4.0, 1.21, 4.89, -0.77, 0.12]], "hardest_pull_eV_per_Å": 8.5, "at_a_rise_of_Å": 1.24, "as_AlBr₂_comes_clear": {"angle_from_the_normal_deg": 2, "kinetic_energy_of_its_sideways_motion_eV": 0.0, "kinetic_energy_of_its_rotation_and_vibration_eV": 2.81, "kinetic_energy_of_the_slab_eV": 1.21, "largest_move_of_an_atom_of_the_slab_Å": 0.32}}, "least_energy_of_a_particle_that_could_give_the_kick": {"about": "By the kinematics of one elastic head-on collision, from the r²SCAN threshold. They hold only for one direct hit from behind the atom, as by an electron that has crossed a thin foil, and aren't thresholds for a plasma's ions.", "an_ion_eV": {"He": 20.7, "Ne": 9.49, "Ar": 9.65, "Kr": 12.6, "Xe": 16.4}, "an_electron_keV": 104.0}, "tests_of_the_method": {"The frozen removal energy in r²SCAN on a shifted 3×4 mesh": {"eV": 4.04, "difference_eV": -0.11, "difference_%": -2.6}}, "structure": {"about": "In Å, with atoms counted from 0.", "cell": [[11.281, 0.0, 0.0], [0.0, 7.977, 0.0], [0.0, 0.0, 26.2]], "symbols": ["Al", "Al", "Al", "Al", "Al", "Al", "Al", "Al", "Al", "Al", "Al", "Al", "Al", "Al", "Al", "Al", "Al", "Al", "Al", "Al", "Al", "Al", "Al", "Al", "Al", "Al", "Al", "Al", "Al", "Al", "Al", "Al", "Al", "Al", "Al", "Al", "Al", "Al", "Al", "Al", "Al", "Al", "Al", "Al", "Al", "Al", "Al", "Al", "Al", "Al", "Al", "Al", "Al", "Al", "Al", "Al", "Al", "Al", "Al", "Al", "Al", "Al", "Al", "Al", "Br", "Br", "Br", "Br", "Br", "Br"], "positions": [[1.41, 1.994, 2.0], [1.41, 5.983, 2.0], [4.23, 1.994, 2.0], [4.23, 5.983, 2.0], [7.051, 1.994, 2.0], [7.051, 5.983, 2.0], [9.871, 1.994, 2.0], [9.871, 5.983, 2.0], [2.82, 3.988, 3.41], [2.82, 0.0, 3.41], [5.64, 3.988, 3.41], [5.64, 0.0, 3.41], [8.461, 3.988, 3.41], [8.461, 0.0, 3.41], [0.0, 3.988, 3.41], [0.0, 0.0, 3.41], [4.23, 5.983, 4.82], [4.23, 1.994, 4.82], [7.051, 5.983, 4.82], [7.051, 1.994, 4.82], [9.871, 5.983, 4.82], [9.871, 1.994, 4.82], [1.41, 5.983, 4.82], [1.41, 1.994, 4.82], [5.641, 0.0, 6.237], [5.641, 3.988, 6.234], [8.473, 0.0, 6.233], [8.448, 3.988, 6.233], [0.0, 0.0, 6.234], [0.0, 3.988, 6.237], [2.808, 0.0, 6.233], [2.833, 3.988, 6.233], [7.049, 2.002, 7.701], [7.049, 5.974, 7.701], [9.873, 1.986, 7.701], [9.873, 5.99, 7.701], [1.408, 1.986, 7.701], [1.408, 5.99, 7.701], [4.233, 2.002, 7.701], [4.233, 5.974, 7.701], [8.479, 3.988, 9.088], [8.444, 0.0, 9.088], [0.0, 3.988, 9.101], [0.0, 0.0, 9.131], [2.803, 3.988, 9.088], [2.838, 0.0, 9.088], [5.641, 3.988, 9.13], [5.641, 0.0, 9.101], [9.889, 5.972, 10.603], [9.888, 2.006, 10.604], [1.394, 5.972, 10.602], [1.394, 2.006, 10.604], [4.248, 5.995, 10.602], [4.248, 1.983, 10.604], [7.034, 5.994, 10.602], [7.034, 1.983, 10.604], [0.0, 0.0, 11.963], [0.001, 3.99, 12.043], [2.78, 0.0, 11.842], [2.861, 3.989, 11.841], [5.641, -0.001, 12.043], [5.641, 3.99, 11.962], [8.502, 0.0, 11.842], [8.421, 3.989, 11.842], [7.429, -0.002, 13.999], [3.855, 0.0, 13.999], [1.789, 3.996, 14.0], [-1.785, 3.995, 14.0], [0.004, 0.005, 14.279], [5.638, 3.999, 14.278]], "held_atoms": [0, 1, 2, 3, 4, 5, 6, 7, 8, 9, 10, 11, 12, 13, 14, 15, 16, 17, 18, 19, 20, 21, 22, 23], "kicked_atoms": [57], "direction_of_the_kick": [0, 0, 1], "moves_of_over_0.2_Å_by_the_end_of_the_trial_at_9.541_eV": {"Al 41": [0.17, 0.0, 0.12], "Al 42": [0.0, 0.0, 0.32], "Al 45": [-0.17, 0.0, 0.12], "Al 48": [-0.02, -0.1, 0.28], "Al 49": [-0.02, 0.1, 0.26], "Al 50": [0.02, -0.1, 0.28], "Al 51": [0.02, 0.11, 0.27], "Al 57": [-0.3, -0.11, 4.18], "Al 58": [-0.11, 0.0, 0.2], "Al 62": [0.11, 0.0, 0.2], "Br 66": [0.69, -0.02, 3.13], "Br 67": [-0.61, -0.03, 3.12], "Br 69": [0.01, 0.01, -0.2]}}, "run_times": ["r²SCAN relaxation in VASP (70 atoms): 1,048 s on 32 vCPUs (AMD EPYC).", "single point in VASP (r²SCAN), 5 runs (67 to 70 atoms): 174 to 550 s each on 32 vCPUs (AMD EPYC, Intel Xeon).", "single points of a free atom or molecule in VASP, in several spin states (r²SCAN), 2 runs (1 to 3 atoms): 30 to 110 s each on 16 vCPUs (AMD EPYC).", "a leg of a r²SCAN trajectory in VASP, 7 runs (70 atoms): 1,085 to 9,128 s each on 32 vCPUs (AMD EPYC, Intel Xeon).", "single points in VASP (r²SCAN, r²SCAN+rVV10, PBEsol, RPBE), 2 runs (69 to 70 atoms): 273 to 421 s each on 32 vCPUs (AMD EPYC, Intel Xeon).", "single points of a free atom or molecule in VASP, in several spin states (r²SCAN, r²SCAN+rVV10, PBEsol, RPBE) (1 atoms): 40 s on 16 vCPUs (AMD EPYC).", "r²SCAN single point in VASP, with Bader's charges by critic2 (70 atoms): 216 s on 32 vCPUs (AMD EPYC)."]}